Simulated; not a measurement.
{"formula": "Ba2Rh3Sn", "space_group": "R-3m", "property": "optical response and colour of a metal", "method": {"name": "r²SCAN", "program": "dft", "known_error": "In our tests on 21 metals, its reflectance near 633 nm missed the measured one by 4 percentage points in the median, but by 19 to 28 in copper, TiN and AuAl₂, and in an earlier test by 38 in VN."}, "notes": ["The spectrum is that of independent particles, without local fields or spin–orbit coupling. The free electrons' damping isn't calculated, but taken as 0.1 eV. The transitions between bands are smeared by 0.1 eV, and their lifetimes, which would smooth peaks and dips, are left out.", "A reflectance is a flat surface's at normal incidence, and the colour is that of its mirror reflection in daylight. They and ε are means over polarisations. The film is free-standing and has that mean ε, and the sunlight is AM1.5G. The sphere is far smaller than the wavelength, and a value for a range is a mean over photon energy.", "The lowest plasmon is taken as the first energy at which ε₁ rises through zero with an ε₂ under 2, or under 5 if that zero is sharp. The strongest peak of energy loss can lie far higher. Over 8 eV ε₁ often grazes zero, so the plasmon can be many eV wide, and another zero could have counted. Its energy hasn't been tested against measurement."], "values": {"unscreened_plasma_energy_of_free_electrons_eV": 3.65, "least_unscreened_plasma_energy_over_polarisations_eV": 3.48, "polarisation_of_plasmon_and_onset": "along c", "lowest_plasmon_eV": 11.78, "interband_onset_eV": null, "reflectance_percent": {"450 nm": 45, "550 nm": 51, "633 nm": 57, "650 nm": 57}, "permittivity_at_633_nm": {"ε1": -3.4, "ε2": 19}, "interband_ε2": {"0.5 eV": 30, "0.75 eV": 27, "1 eV": 22, "1.25 eV": 29, "1.5 eV": 31, "2 eV": 18, "3 eV": 11, "5 eV": 6.3}, "plasmonic_quality_−ε1/ε2_at_633_nm": 0.18, "colour_CIELAB": {"L*": 77, "a*": 2, "b*": 8, "C*": 8}, "sunlight_absorbed_by_an_opaque_piece_percent": 46, "daylight_through_a_10_nm_film_percent": 29, "width_of_hyperbolic_range_eV": 0.0, "absorption_of_a_small_sphere_in_water_um2_per_um3": {"400 to 700 nm": 19, "700 to 1350 nm": 5.0}, "mean_interband_ε2_from_800_to_2500_nm": 27}, "structure": {"cell": {"a": 6.008, "c": 12.711}, "sites": [["Ba", "6c", 0, 0, 0.3688], ["Rh", "9d", 0.5, 0, 0.5], ["Sn", "3a", 0, 0, 0]], "relaxed_in": "r²SCAN", "starting_structure": "a calculated one from the Alexandria database"}, "ground_state": {"method": "r²SCAN", "program": "dft", "energy_above_hull_meV_per_atom": 14, "magnetic_order": "none"}, "notes_on_the_results": {"notes": ["The free electrons' plasma energy is 3.65 eV (3.5 across c and 4.0 along c). The plasmon is given for light polarised along c, where the crystal conducts best. That polarisation's ε₁ first rises through zero at 0.77 eV, but with an ε₂ of 28 that is too damped to count as a plasmon. The lowest zero that is sharp, or has little loss, is the plasmon at 11.78 eV.", "Up to 8 eV, the mean ε₂ of the transitions between bands has a local peak of 34 at 1.4 eV. For light polarised along c, the ε₂ of the transitions between bands is already over 1 at 0.3 eV, the lowest energy that is looked at, so no onset is given. A clear window, in which it stays under 1 just above the plasmon, is looked for only where the plasmon lies under 5 eV.", "At 633 nm, depending on the polarisation, it reflects 55% across c and 59% along c, a contrast of 4 points.", "The absorption of a small sphere of it in water has no strong, clear peak between 0.5 and 5 eV, but rises to 69 μm² per μm³ by 5 eV. The sphere's plasmon needs ε₁ near −3.5 and a small ε₂.", "From 6.01 eV to 6.94 eV, ε₁ is negative for one polarisation and positive for another, and that is the widest of several such stretches. But to count as hyperbolic it has to be larger in size than ε₂ in both, and no such range is 0.05 eV wide. Within that stretch it comes nearest at 6.68 eV, where ε is 0.56 + 4.4i across c and −1.9 + 3.1i along c."]}, "run_times": {"this_property": ["r²SCAN single point with independent-particle optics (6 atoms, 8×8×8 k-mesh, 107 bands, k·p interpolation between the k-points): 73 s on 4 vCPUs (AMD EPYC)."]}}